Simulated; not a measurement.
{"formula": "FeNiP6", "space_group": "C2/m", "property": "optical response and colour of a metal", "method": {"name": "r²SCAN", "program": "dft", "known_error": "In our tests on 21 metals, its reflectance near 633 nm missed the measured one by 4 percentage points in the median, but by 19 to 28 in copper, TiN and AuAl₂, and in an earlier test by 38 in VN."}, "notes": ["The spectrum is that of independent particles, without local fields or spin–orbit coupling. The free electrons' damping isn't calculated, but taken as 0.1 eV. The transitions between bands are smeared by 0.1 eV, and their lifetimes, which would smooth peaks and dips, are left out.", "A reflectance is a flat surface's at normal incidence, and the colour is that of its mirror reflection in daylight. They and ε are means over polarisations. The film is free-standing and has that mean ε, and the sunlight is AM1.5G. The sphere is far smaller than the wavelength, and a value for a range is a mean over photon energy."], "caution": "Some of these results are doubtful; see the notes after them.", "structure": {"cell": {"a": 10.913, "b": 7.736, "c": 7.725, "beta": 134.89}, "sites": [["Fe", "4e", 0.25, 0.25, 0], ["Ni", "4f", 0.25, 0.25, 0.5], ["P", "4i", 0.1471, 0, 0.5032], ["P", "4i", 0.1559, 0, 0.8025], ["P", "8j", 0.0056, 0.3549, 0.6568], ["P", "8j", 0.1449, 0.1512, 0.1397]], "relaxed_in": "r²SCAN", "starting_structure": "a calculated one from the Materials Project"}, "values": {"unscreened_plasma_energy_of_free_electrons_eV": null, "polarisation_of_plasmon_and_onset": "none, as they are those of the mean ε", "lowest_plasmon_eV": null, "interband_onset_eV": null, "reflectance_percent": {"450 nm": 49, "550 nm": 47, "633 nm": 49, "650 nm": 48}, "permittivity_at_633_nm": {"ε1": 24, "ε2": 16}, "interband_ε2": {"0.5 eV": 3.7, "0.75 eV": 2.3, "1 eV": 2.9, "1.25 eV": 5.9, "1.5 eV": 8.2, "2 eV": 16, "3 eV": 21, "5 eV": 15}, "colour_CIELAB": {"L*": 75, "a*": 1, "b*": -2, "C*": 2}, "sunlight_absorbed_by_an_opaque_piece_percent": 54, "daylight_through_a_10_nm_film_percent": 22, "width_of_hyperbolic_range_eV": 0.0, "absorption_of_a_small_sphere_in_water_um2_per_um3": {"400 to 700 nm": 5.8, "700 to 1350 nm": 1.2}, "mean_interband_ε2_from_800_to_2500_nm": 4.4}, "ground_state": {"method": "r²SCAN", "program": "dft", "energy_above_hull_meV_per_atom": 0, "magnetic_order": "none"}, "notes_on_the_results": {"notes": ["In this method it is a semimetal, whose few free carriers depend on how the Fermi level is smeared. Their plasma energy comes out about 0.8 eV (1.0 at 5° from a, 0.8 along b and 0.6 nearly perpendicular to the ab plane), which is too rough to count as a value, and the plasmon gets none either.", "Up to 8 eV, the mean ε₂ of the transitions between bands has a local peak of 22 at 3.2 eV. It is already over 1 at 0.3 eV, the lowest energy that is looked at, so no onset is given.", "At 633 nm, depending on the polarisation, the reflectance runs from 48 to 50%, a contrast of 2 points.", "The absorption of a small sphere of it in water has no strong, clear peak between 0.5 and 5 eV, but rises to 34 μm² per μm³ by 5 eV. The sphere's plasmon needs ε₁ near −3.5 and a small ε₂.", "From 4.39 eV to 5.04 eV, ε₁ is negative for one polarisation and positive for another. But to count as hyperbolic it has to be larger in size than ε₂ in both, and no such range is 0.05 eV wide. Within that stretch it comes nearest at 4.71 eV, where ε is −1.8 + 15i along b and 1.9 + 16i perpendicular to the bc plane."]}, "run_times": {"this_property": ["r²SCAN single point with independent-particle optics (16 atoms, 256 k-points, 156 bands, k·p interpolation between the k-points): 50 s on 16 vCPUs (AMD EPYC)."]}}